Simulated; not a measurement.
{"series": "surface segregation, as the face changes (dopant: In; its sublattice: cation sites; crystal: GaAs; cover: none; strain: strained by −3.0% in its plane)", "what_changes": "the face", "about": "These values are gathered from the members' own records, and the series may have further members that aren't given here. A pair of members is compared in the methods that have both. The methods disagree on it if two put it in opposite orders, each by more than any stated margin, and it's otherwise too close to tell if one is within that margin. Signs are counted likewise. A percentage is null where the mean size is within the margin. Agreement between methods doesn't show that they're right.", "quantities": [{"quantity": "the segregation energy from a deep layer to the lowest site in the outermost layer of the atoms that it replaces, with any cover left in place, in eV", "methods_and_checks": ["Plane-wave PAW DFT on slabs in the DFT code, with no zero-point terms. The structures were relaxed with r²SCAN+rVV10, and any other method is a single point on those. This sort of step missed our check against measurements. Against 6 measured segregation enthalpies on Si(001) and Ge(001), r²SCAN+rVV10 was off by 0.29 eV on average (53% of their mean size), and too low in 4. On the same structures the error was 0.30 eV (53%) in HSE06-D3(BJ), 0.26 eV (47%) in rev-vdW-DF2, 0.28 eV (51%) in RPBE. Of 9 differences over 0.3 eV between those cases, r²SCAN+rVV10 had the right sign in 8, and was off by 0.39 eV (72%) on average. The references are all one laboratory's, from growth that may not have reached equilibrium, and no compound was checked. RPBE has no dispersion term, so can put a state that dispersion binds, as it does a large adsorbed molecule, far too high. The methods' agreement is therefore also counted without it. "], "members": [{"member": "(001)-c(4×4)β", "r²SCAN+rVV10": -0.25, "HSE06-D3(BJ)": -0.25, "rev-vdW-DF2": -0.21, "RPBE": -0.21}, {"member": "(110)", "r²SCAN+rVV10": -0.28, "HSE06-D3(BJ)": -0.27, "rev-vdW-DF2": -0.27, "RPBE": -0.27, "ωB97M-V": -0.23}], "agreement": {"margin": 0.03, "all methods but RPBE": {"on_each_member's_sign": {"agree": 2, "disagree": 0}, "on_each_pair's_order": {"agree": 0, "disagree": 0, "too_close_to_tell": 1}}, "all methods": {"on_each_member's_sign": {"agree": 2, "disagree": 0}, "on_each_pair's_order": {"agree": 0, "disagree": 0, "too_close_to_tell": 1}}, "HSE06-D3(BJ) against r²SCAN+rVV10": {"on_each_member's_sign": {"agree": 2, "disagree": 0}, "on_each_pair's_order": {"agree": 0, "disagree": 0, "too_close_to_tell": 1}, "mean_difference": 0.005, "mean_absolute_difference_as_percent_of_the_mean_size": 1.9, "mean_absolute_difference_in_changes_between_members_as_percent_of_their_mean_size": 33.3}, "rev-vdW-DF2 against r²SCAN+rVV10": {"on_each_member's_sign": {"agree": 2, "disagree": 0}, "on_each_pair's_order": {"agree": 0, "disagree": 0, "too_close_to_tell": 1}, "mean_difference": 0.025, "mean_absolute_difference_as_percent_of_the_mean_size": 9.4, "mean_absolute_difference_in_changes_between_members_as_percent_of_their_mean_size": 100.0}, "RPBE against r²SCAN+rVV10": {"on_each_member's_sign": {"agree": 2, "disagree": 0}, "on_each_pair's_order": {"agree": 0, "disagree": 0, "too_close_to_tell": 1}, "mean_difference": 0.025, "mean_absolute_difference_as_percent_of_the_mean_size": 9.4, "mean_absolute_difference_in_changes_between_members_as_percent_of_their_mean_size": 100.0}}}, {"quantity": "the segregation energy from a deep layer to the lowest site in the second outermost layer of the atoms that it replaces, with any cover left in place, in eV", "methods_and_checks": ["Plane-wave PAW DFT on slabs in the DFT code, with no zero-point terms. The structures were relaxed with r²SCAN+rVV10, and any other method is a single point on those. This sort of step missed our check against measurements. Against 6 measured segregation enthalpies on Si(001) and Ge(001), r²SCAN+rVV10 was off by 0.29 eV on average (53% of their mean size), and too low in 4. On the same structures the error was 0.30 eV (53%) in HSE06-D3(BJ), 0.26 eV (47%) in rev-vdW-DF2, 0.28 eV (51%) in RPBE. Of 9 differences over 0.3 eV between those cases, r²SCAN+rVV10 had the right sign in 8, and was off by 0.39 eV (72%) on average. The references are all one laboratory's, from growth that may not have reached equilibrium, and no compound was checked. RPBE has no dispersion term, so can put a state that dispersion binds, as it does a large adsorbed molecule, far too high. The methods' agreement is therefore also counted without it. "], "members": [{"member": "(001)-c(4×4)β", "r²SCAN+rVV10": -0.05, "HSE06-D3(BJ)": -0.05, "rev-vdW-DF2": -0.04, "RPBE": -0.05}, {"member": "(110)", "r²SCAN+rVV10": -0.18, "HSE06-D3(BJ)": -0.15, "rev-vdW-DF2": -0.18, "RPBE": -0.19, "ωB97M-V": -0.16}], "agreement": {"margin": 0.03, "all methods but RPBE": {"on_each_member's_sign": {"agree": 2, "disagree": 0}, "on_each_pair's_order": {"agree": 1, "disagree": 0}}, "all methods": {"on_each_member's_sign": {"agree": 2, "disagree": 0}, "on_each_pair's_order": {"agree": 1, "disagree": 0}}, "HSE06-D3(BJ) against r²SCAN+rVV10": {"on_each_member's_sign": {"agree": 2, "disagree": 0}, "on_each_pair's_order": {"agree": 1, "disagree": 0}, "mean_difference": 0.015, "mean_absolute_difference_as_percent_of_the_mean_size": 13.0, "mean_absolute_difference_in_changes_between_members_as_percent_of_their_mean_size": 23.1}, "rev-vdW-DF2 against r²SCAN+rVV10": {"on_each_member's_sign": {"agree": 2, "disagree": 0}, "on_each_pair's_order": {"agree": 1, "disagree": 0}, "mean_difference": 0.005, "mean_absolute_difference_as_percent_of_the_mean_size": 4.3, "mean_absolute_difference_in_changes_between_members_as_percent_of_their_mean_size": 7.7}, "RPBE against r²SCAN+rVV10": {"on_each_member's_sign": {"agree": 2, "disagree": 0}, "on_each_pair's_order": {"agree": 1, "disagree": 0}, "mean_difference": -0.005, "mean_absolute_difference_as_percent_of_the_mean_size": 4.3, "mean_absolute_difference_in_changes_between_members_as_percent_of_their_mean_size": 7.7}}}]}